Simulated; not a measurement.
{"formula": "Ba2SrBi2", "space_group": "Ibam", "property": "effective masses", "method": {"name": "r²SCAN+rVV10 without spin–orbit coupling or phonons, as the bare bands' conductivity masses, averaged over each edge's carriers at 300 K", "program": "The DFT code and BoltzTraP2 26.3.1", "known_error": "In our tests on two lead chalcogenides, of whose gaps spin–orbit coupling takes much, masses without it were about four times the measured ones or more."}, "notes": ["A carrier's mass is the harmonic mean over directions.", "The distance to the next band is the least at one k-point, among the states within 0.1 eV of the edge.", "Coordinates of k are in the reciprocal axes of the conventional cell.", "The remaining notes are on the crystal's structure and ground state.", "The ground state's two gaps alone don't show whether spin–orbit coupling has inverted the bands.", "Without spin–orbit coupling, the gap in r²SCAN+rVV10 of a compound of Pb, Bi or Po can be far wider than the real one, as it is in PbTe and Bi₂Te₃.", "With spin–orbit coupling a gap in r²SCAN+rVV10 is usually too narrow, unless the bands are inverted, so it needn't be nearer the real one than the gap without."], "caution": "Some of these results are doubtful; see the notes after them.", "values": {"electron_mass_mₑ": 0.19, "electron_masses_by_direction_mₑ": {"along c": 0.15, "along a": 0.16, "along b": 0.31}, "electron_density_of_states_mass_mₑ": 0.19, "effective_density_of_conduction_states_at_300_K_per_cm3": 2e+18, "conduction_bottom_at": "Γ", "distance_to_the_next_conduction_band_eV": 0.36, "hole_mass_mₑ": 0.41, "hole_masses_by_direction_mₑ": {"along b": 0.25, "along c": 0.36, "along a": 1.9}, "hole_density_of_states_mass_mₑ": 0.5, "effective_density_of_valence_states_at_300_K_per_cm3": 9e+18, "valence_top_at": "zone-boundary point k = (0, 1, 0)", "distance_to_the_next_valence_band_eV": 0.17}, "structure": {"cell": {"a": 8.938, "b": 13.833, "c": 7.432}, "sites": [["Ba", "8j", 0.1425, 0.3555, 0], ["Sr", "4a", 0, 0, 0.25], ["Bi", "8j", 0.2474, 0.6133, 0]], "relaxed_in": "r²SCAN+rVV10", "starting_structure": "a calculated one from the Alexandria database"}, "ground_state": {"method": "r²SCAN+rVV10", "program": "dft", "energy_above_hull_meV_per_atom": 62, "magnetic_order": "none"}, "notes_on_the_results": {"notes": ["Spin–orbit coupling, which is left out, takes much of HSE06's gap, so the real masses may be far from these, and even several times lighter.", "Spin–orbit coupling may invert these bands, which would make these masses false.", "The remaining notes are on the crystal's structure and ground state.", "Another structure of this formula, one from Alexandria in space group Cmc2_1, lies 27 meV per atom below the crystal."]}, "run_times": {"this_property": ["r²SCAN+rVV10 single point with band energies, 6 runs (10 atoms, 72 k-points): from 5 s (bands at 30 k-points) to 37 s (bands at 320 k-points) on 16 vCPUs, summing to 2.5 min.", "BoltzTraP2, band interpolation and Boltzmann transport (10 atoms, 5 bands, 592 irreducible k-points): 14 s on 4 vCPUs (AMD EPYC).", "Together these used 41 vCPU-minutes."]}}